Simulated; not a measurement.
{"formula": "Hf4ZrZn5", "space_group": "P4/mmm", "property": "optical response and colour of a metal", "method": {"name": "r²SCAN", "program": "dft", "known_error": "In our tests on 21 metals, its reflectance near 633 nm missed the measured one by 4 percentage points in the median, but by 19 to 28 in copper, TiN and AuAl₂, and in an earlier test by 38 in VN."}, "notes": ["The spectrum is that of independent particles, without local fields or spin–orbit coupling. The free electrons' damping isn't calculated, but taken as 0.1 eV. The transitions between bands are smeared by 0.1 eV, and their lifetimes, which would smooth peaks and dips, are left out.", "A reflectance is a flat surface's at normal incidence, and the colour is that of its mirror reflection in daylight. They and ε are means over polarisations. The film is free-standing and has that mean ε, and the sunlight is AM1.5G. The sphere is far smaller than the wavelength, and a value for a range is a mean over photon energy.", "The lowest plasmon is taken as the first energy at which ε₁ rises through zero with an ε₂ under 2, or under 5 if that zero is sharp. The strongest peak of energy loss can lie far higher. Over 8 eV ε₁ often grazes zero, so the plasmon can be many eV wide, and another zero could have counted. Its energy hasn't been tested against measurement."], "structure": {"cell": {"a": 3.288, "c": 16.442}, "sites": [["Hf", "2g", 0, 0, 0.2017], ["Hf", "2g", 0, 0, 0.4007], ["Zr", "1a", 0, 0, 0], ["Zn", "1d", 0.5, 0.5, 0.5], ["Zn", "2h", 0.5, 0.5, 0.1037], ["Zn", "2h", 0.5, 0.5, 0.3012]], "relaxed_in": "r²SCAN", "starting_structure": "a calculated one from the Alexandria database"}, "values": {"unscreened_plasma_energy_of_free_electrons_eV": 2.42, "least_unscreened_plasma_energy_over_polarisations_eV": 2.28, "polarisation_of_plasmon_and_onset": "none, as they are those of the mean ε", "lowest_plasmon_eV": 15.94, "interband_onset_eV": null, "reflectance_percent": {"450 nm": 56, "550 nm": 58, "633 nm": 55, "650 nm": 55}, "permittivity_at_633_nm": {"ε1": 6.1, "ε2": 27}, "interband_ε2": {"0.5 eV": 42, "0.75 eV": 38, "1 eV": 30, "1.25 eV": 24, "1.5 eV": 27, "2 eV": 27, "3 eV": 14, "5 eV": 7.1}, "colour_CIELAB": {"L*": 80, "a*": -2, "b*": 1, "C*": 2}, "sunlight_absorbed_by_an_opaque_piece_percent": 44, "daylight_through_a_10_nm_film_percent": 17, "width_of_hyperbolic_range_eV": 0.0, "absorption_of_a_small_sphere_in_water_um2_per_um3": {"400 to 700 nm": 13, "700 to 1350 nm": 4.0}, "mean_interband_ε2_from_800_to_2500_nm": 31}, "ground_state": {"method": "r²SCAN", "program": "dft", "energy_above_hull_meV_per_atom": 18, "magnetic_order": "none"}, "notes_on_the_results": {"notes": ["The free electrons' plasma energy is 2.42 eV (2.5 across c and 2.3 along c). The mean ε₁ first rises through zero at 0.35 eV, but with an ε₂ of 60 that is too damped to count as a plasmon. The lowest zero that is sharp, or has little loss, is the plasmon at 15.94 eV.", "Up to 8 eV, the mean ε₂ of the transitions between bands has a local peak of 30 at 1.7 eV. It is already over 1 at 0.3 eV, the lowest energy that is looked at, so no onset is given. A clear window, in which it stays under 1 just above the plasmon, is looked for only where the plasmon lies under 5 eV.", "The absorption of a small sphere of it in water has no strong, clear peak between 0.5 and 5 eV, but rises to 72 μm² per μm³ by 5 eV. The sphere's plasmon needs ε₁ near −3.5 and a small ε₂.", "From 3.42 eV to 3.55 eV, ε₁ is negative for one polarisation and positive for another. But to count as hyperbolic it has to be larger in size than ε₂ in both, and no such range is 0.05 eV wide. Within that stretch it comes nearest at 3.48 eV, where ε is 0.38 + 12i across c and −0.76 + 14i along c."]}, "run_times": {"this_property": ["r²SCAN single point with independent-particle optics (10 atoms, 507 k-points, 167 bands, k·p interpolation between the k-points): 1.7 min on 4 vCPUs (AMD EPYC)."]}}